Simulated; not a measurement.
{"series": "Core levels of the products of the adsorption of trimethylsilyl compounds, Me3SiX, on hydroxylated anatase TiO₂(001), with 4.7 terminal OH per nm²", "what_changes": "the group X", "about": "These values are gathered from the members' own records, and the series may have further members that aren't given here. A pair of members is compared in the methods that have both. The methods disagree on it if two put it in opposite orders, each by more than any stated margin, and it's otherwise too close to tell if one is within that margin. Signs are counted likewise. A percentage is null where the mean size is within the margin. Agreement between methods doesn't show that they're right.", "quantities": [{"quantity": "Si 2p3/2 binding energy from the clean face's vacuum level, in eV", "methods_and_checks": ["Plane-wave PAW DFT in VASP 6.6.1, as the difference of total energies with and without a core hole, corrected on a surface for the hole's periodic images. Each functional takes the same structure, which r²SCAN+rVV10 in our DFT code relaxed, mostly from a learned potential's proposal. Each element's binding energies are tied to one measured line, so the functionals' agreement on their size shows little, and it's their changes between members that test them. The runs have a frozen core, and on our test molecules r²SCAN's 2p shifts of Al, Si, P and S were on average 6 to 7% larger than all-electron PySCF's, by up to 0.6 eV, and some metals' were off by as large a share or more. A small shift whose initial- and final-state parts nearly cancel can be off by a larger one. A member with unlike atoms of an element gives the sort that its note names. Unless the quantity names an element, that atom can be of another element from one member to the next, as the one that binds comes first. Outside metals each face has its own zero, its vacuum level, so a change of binding energy between faces includes that of their potentials, and spectra wouldn't show it as it stands. Members can differ in their site and coverage, and their own records have the known errors."], "members": [{"member": "SiMe3(NMe2)", "note": "2p3/2 of Si in C5H16NSi (which has no bond to the surface), bonded to 3 C and N; its sort is unchecked against measurements", "r²SCAN": 107.35, "HSE06": 107.42, "PBEsol": 107.28}, {"member": "SiMe3(NEt2)", "note": "2p3/2 of Si in C7H20NSi (which has no bond to the surface), bonded to 3 C and N; its sort is unchecked against measurements", "r²SCAN": 107.29, "HSE06": 107.37, "PBEsol": 107.21}, {"member": "SiMe3(NC4H8)", "note": "2p3/2 of Si in C7H18NSi (which has no bond to the surface), bonded to N and 3 C; its sort is unchecked against measurements", "r²SCAN": 107.3, "HSE06": 107.37, "PBEsol": 107.24}], "agreement": {"margin": 0.1, "all methods": {"on_each_member's_sign": {"agree": 3, "disagree": 0}, "on_each_pair's_order": {"agree": 0, "disagree": 0, "too_close_to_tell": 3}}, "HSE06 against r²SCAN": {"on_each_member's_sign": {"agree": 3, "disagree": 0}, "on_each_pair's_order": {"agree": 0, "disagree": 0, "too_close_to_tell": 3}, "mean_difference": 0.0733, "mean_absolute_difference_as_percent_of_the_mean_size": 0.1, "mean_absolute_difference_in_changes_between_members_as_percent_of_their_mean_size": null}, "PBEsol against r²SCAN": {"on_each_member's_sign": {"agree": 3, "disagree": 0}, "on_each_pair's_order": {"agree": 0, "disagree": 0, "too_close_to_tell": 3}, "mean_difference": -0.07, "mean_absolute_difference_as_percent_of_the_mean_size": 0.1, "mean_absolute_difference_in_changes_between_members_as_percent_of_their_mean_size": null}}}, {"quantity": "shift of the named atom's line from the free molecule's, in eV", "methods_and_checks": ["Plane-wave PAW DFT in VASP 6.6.1, as the difference of total energies with and without a core hole, corrected on a surface for the hole's periodic images. Each functional takes the same structure, which r²SCAN+rVV10 in our DFT code relaxed, mostly from a learned potential's proposal. Each element's binding energies are tied to one measured line, so the functionals' agreement on their size shows little, and it's their changes between members that test them. The runs have a frozen core, and on our test molecules r²SCAN's 2p shifts of Al, Si, P and S were on average 6 to 7% larger than all-electron PySCF's, by up to 0.6 eV, and some metals' were off by as large a share or more. A small shift whose initial- and final-state parts nearly cancel can be off by a larger one. A member with unlike atoms of an element gives the sort that its note names. Unless the quantity names an element, that atom can be of another element from one member to the next, as the one that binds comes first. Outside metals each face has its own zero, its vacuum level, so a change of binding energy between faces includes that of their potentials, and spectra wouldn't show it as it stands. Members can differ in their site and coverage, and their own records have the known errors."], "members": [{"member": "SiMe3(NMe2)", "note": "2p3/2 of Si in C5H16NSi (which has no bond to the surface), bonded to 3 C and N; counted from free SiMe3(NMe2)'s Si bonded to N and 3 C; its sort is unchecked against measurements", "r²SCAN": 1.5, "HSE06": 1.55, "PBEsol": 1.42}, {"member": "SiMe3(NEt2)", "note": "2p3/2 of Si in C7H20NSi (which has no bond to the surface), bonded to 3 C and N; counted from free SiMe3(NEt2)'s Si bonded to N and 3 C; its sort is unchecked against measurements", "r²SCAN": 1.53, "HSE06": 1.58, "PBEsol": 1.45}, {"member": "SiMe3(NC4H8)", "note": "2p3/2 of Si in C7H18NSi (which has no bond to the surface), bonded to N and 3 C; counted from free SiMe3(NC4H8)'s Si bonded to N and 3 C; its sort is unchecked against measurements", "r²SCAN": 1.59, "HSE06": 1.65, "PBEsol": 1.53}], "agreement": {"margin": 0.1, "all methods": {"on_each_member's_sign": {"agree": 3, "disagree": 0}, "on_each_pair's_order": {"agree": 0, "disagree": 0, "too_close_to_tell": 3}}, "HSE06 against r²SCAN": {"on_each_member's_sign": {"agree": 3, "disagree": 0}, "on_each_pair's_order": {"agree": 0, "disagree": 0, "too_close_to_tell": 3}, "mean_difference": 0.0533, "mean_absolute_difference_as_percent_of_the_mean_size": 3.5, "mean_absolute_difference_in_changes_between_members_as_percent_of_their_mean_size": null}, "PBEsol against r²SCAN": {"on_each_member's_sign": {"agree": 3, "disagree": 0}, "on_each_pair's_order": {"agree": 0, "disagree": 0, "too_close_to_tell": 3}, "mean_difference": -0.0733, "mean_absolute_difference_as_percent_of_the_mean_size": 4.8, "mean_absolute_difference_in_changes_between_members_as_percent_of_their_mean_size": null}}}, {"quantity": "N 1s binding energy from the clean face's vacuum level, in eV", "methods_and_checks": ["Plane-wave PAW DFT in VASP 6.6.1, as the difference of total energies with and without a core hole, corrected on a surface for the hole's periodic images. Each functional takes the same structure, which r²SCAN+rVV10 in our DFT code relaxed, mostly from a learned potential's proposal. Each element's binding energies are tied to one measured line, so the functionals' agreement on their size shows little, and it's their changes between members that test them. The runs have a frozen core, and on our test molecules r²SCAN's 2p shifts of Al, Si, P and S were on average 6 to 7% larger than all-electron PySCF's, by up to 0.6 eV, and some metals' were off by as large a share or more. A small shift whose initial- and final-state parts nearly cancel can be off by a larger one. A member with unlike atoms of an element gives the sort that its note names. Unless the quantity names an element, that atom can be of another element from one member to the next, as the one that binds comes first. Outside metals each face has its own zero, its vacuum level, so a change of binding energy between faces includes that of their potentials, and spectra wouldn't show it as it stands. Members can differ in their site and coverage, and their own records have the known errors."], "members": [{"member": "SiMe3(NMe2)", "note": "1s of N in C5H16NSi (which has no bond to the surface), bonded to H, 2 C and Si; its sort is unchecked against measurements", "r²SCAN": 406.6, "HSE06": 406.71, "PBEsol": 406.63}, {"member": "SiMe3(NEt2)", "note": "1s of N in C7H20NSi (which has no bond to the surface), bonded to H, 2 C and Si; its sort is unchecked against measurements", "r²SCAN": 406.39, "HSE06": 406.53, "PBEsol": 406.42}, {"member": "SiMe3(NC4H8)", "note": "1s of N in C7H18NSi (which has no bond to the surface), bonded to H, 2 C and Si; its sort is unchecked against measurements", "r²SCAN": 406.32, "HSE06": 406.45, "PBEsol": 406.36}], "agreement": {"margin": 0.1, "all methods": {"on_each_member's_sign": {"agree": 3, "disagree": 0}, "on_each_pair's_order": {"agree": 2, "disagree": 0, "too_close_to_tell": 1}}, "HSE06 against r²SCAN": {"on_each_member's_sign": {"agree": 3, "disagree": 0}, "on_each_pair's_order": {"agree": 2, "disagree": 0, "too_close_to_tell": 1}, "mean_difference": 0.127, "mean_absolute_difference_as_percent_of_the_mean_size": 0.0, "mean_absolute_difference_in_changes_between_members_as_percent_of_their_mean_size": 10.7}, "PBEsol against r²SCAN": {"on_each_member's_sign": {"agree": 3, "disagree": 0}, "on_each_pair's_order": {"agree": 2, "disagree": 0, "too_close_to_tell": 1}, "mean_difference": 0.0333, "mean_absolute_difference_as_percent_of_the_mean_size": 0.0, "mean_absolute_difference_in_changes_between_members_as_percent_of_their_mean_size": 3.6}}}, {"quantity": "C 1s binding energy from the clean face's vacuum level, in eV", "methods_and_checks": ["Plane-wave PAW DFT in VASP 6.6.1, as the difference of total energies with and without a core hole, corrected on a surface for the hole's periodic images. Each functional takes the same structure, which r²SCAN+rVV10 in our DFT code relaxed, mostly from a learned potential's proposal. Each element's binding energies are tied to one measured line, so the functionals' agreement on their size shows little, and it's their changes between members that test them. The runs have a frozen core, and on our test molecules r²SCAN's 2p shifts of Al, Si, P and S were on average 6 to 7% larger than all-electron PySCF's, by up to 0.6 eV, and some metals' were off by as large a share or more. A small shift whose initial- and final-state parts nearly cancel can be off by a larger one. A member with unlike atoms of an element gives the sort that its note names. Unless the quantity names an element, that atom can be of another element from one member to the next, as the one that binds comes first. Outside metals each face has its own zero, its vacuum level, so a change of binding energy between faces includes that of their potentials, and spectra wouldn't show it as it stands. Members can differ in their site and coverage, and their own records have the known errors."], "members": [{"member": "SiMe3(NMe2)", "note": "1s of C in C5H16NSi (which has no bond to the surface), bonded to 3 H and N; its sort is unchecked against measurements", "r²SCAN": 292.12, "HSE06": 292.19, "PBEsol": 292.02}, {"member": "SiMe3(NEt2)", "note": "1s of C in C7H20NSi (which has no bond to the surface), bonded to 3 H and Si; the mean of 2 at 290.21 and 1 at 290.96 in r²SCAN; its sort is unchecked against measurements", "r²SCAN": 290.46, "HSE06": 290.52, "PBEsol": 290.44}, {"member": "SiMe3(NC4H8)", "note": "1s of C in C7H18NSi (which has no bond to the surface), bonded to 2 H, N and C; its sort is unchecked against measurements", "r²SCAN": 291.98, "HSE06": 292.09, "PBEsol": 291.93}], "agreement": {"margin": 0.1, "all methods": {"on_each_member's_sign": {"agree": 3, "disagree": 0}, "on_each_pair's_order": {"agree": 2, "disagree": 0, "too_close_to_tell": 1}}, "HSE06 against r²SCAN": {"on_each_member's_sign": {"agree": 3, "disagree": 0}, "on_each_pair's_order": {"agree": 2, "disagree": 0, "too_close_to_tell": 1}, "mean_difference": 0.08, "mean_absolute_difference_as_percent_of_the_mean_size": 0.0, "mean_absolute_difference_in_changes_between_members_as_percent_of_their_mean_size": 3.0}, "PBEsol against r²SCAN": {"on_each_member's_sign": {"agree": 3, "disagree": 0}, "on_each_pair's_order": {"agree": 2, "disagree": 0, "too_close_to_tell": 1}, "mean_difference": -0.0567, "mean_absolute_difference_as_percent_of_the_mean_size": 0.0, "mean_absolute_difference_in_changes_between_members_as_percent_of_their_mean_size": 4.8}}}, {"quantity": "shift from the substrate's own line, of a surface atom that the species has changed, in eV", "methods_and_checks": ["Plane-wave PAW DFT in VASP 6.6.1, as the difference of total energies with and without a core hole, corrected on a surface for the hole's periodic images. Each functional takes the same structure, which r²SCAN+rVV10 in our DFT code relaxed, mostly from a learned potential's proposal. Each element's binding energies are tied to one measured line, so the functionals' agreement on their size shows little, and it's their changes between members that test them. The runs have a frozen core, and on our test molecules r²SCAN's 2p shifts of Al, Si, P and S were on average 6 to 7% larger than all-electron PySCF's, by up to 0.6 eV, and some metals' were off by as large a share or more. A small shift whose initial- and final-state parts nearly cancel can be off by a larger one. A member with unlike atoms of an element gives the sort that its note names. Unless the quantity names an element, that atom can be of another element from one member to the next, as the one that binds comes first. Outside metals each face has its own zero, its vacuum level, so a change of binding energy between faces includes that of their potentials, and spectra wouldn't show it as it stands. Members can differ in their site and coverage, and their own records have the known errors."], "members": [{"member": "SiMe3(NMe2)", "note": "1s of surface O bonded to Ti; its sort is unchecked against measurements", "r²SCAN": -0.3, "HSE06": -0.42, "PBEsol": -0.22}, {"member": "SiMe3(NEt2)", "note": "1s of surface O bonded to Ti; its sort is unchecked against measurements", "r²SCAN": -0.35, "HSE06": -0.47, "PBEsol": -0.27}, {"member": "SiMe3(NC4H8)", "note": "1s of surface O bonded to Ti; its sort is unchecked against measurements", "r²SCAN": -0.33, "HSE06": -0.45, "PBEsol": -0.25}], "agreement": {"margin": 0.1, "all methods": {"on_each_member's_sign": {"agree": 3, "disagree": 0}, "on_each_pair's_order": {"agree": 0, "disagree": 0, "too_close_to_tell": 3}}, "HSE06 against r²SCAN": {"on_each_member's_sign": {"agree": 3, "disagree": 0}, "on_each_pair's_order": {"agree": 0, "disagree": 0, "too_close_to_tell": 3}, "mean_difference": -0.12, "mean_absolute_difference_as_percent_of_the_mean_size": 36.7, "mean_absolute_difference_in_changes_between_members_as_percent_of_their_mean_size": null}, "PBEsol against r²SCAN": {"on_each_member's_sign": {"agree": 3, "disagree": 0}, "on_each_pair's_order": {"agree": 0, "disagree": 0, "too_close_to_tell": 3}, "mean_difference": 0.08, "mean_absolute_difference_as_percent_of_the_mean_size": 24.5, "mean_absolute_difference_in_changes_between_members_as_percent_of_their_mean_size": null}}}]}